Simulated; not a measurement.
{"stack_from_the_bottom_up": "Ru(0001) | Ir(111), with about 25% of the two first planes' atoms exchanged", "subject": "The electrical resistance and the adhesion of a join of two conductors whose first planes are mixed, as at the floor of a via in a chip's wiring.", "series": ["Joins of Ru(0001) and Ir(111) (what changes is the share of the two first planes' atoms that have changed places)"], "method": {"structure": "Plane-wave PAW r²SCAN in our DFT code, at 0 K, with a smooth cutoff centred on 570 eV and no spin–orbit coupling. The slab has 80 atoms and 51 Å², with vacuum beyond it and a dipole correction. Its crystals share one plane lattice, at which each bulk was relaxed along the normal. Each lead's outer planes keep that bulk's spacing, and the upper ones move as one block. The rest was relaxed with 16 k-points in the plane and 0.2 eV of Gaussian smearing, without spin.", "search": "The learned potentials PET-MAD-XS and PET-MAD proposed forms, in 360 relaxations and short anneals. Those varied each crystal's translation and twin, and the number of each lead's atoms at its face (by whole formula units), which come from or go to its bulk. 2 of 2 independent searches ended within 0.01 J/m² of PET-MAD's lowest. r²SCAN relaxed 5 forms, and in the lowest 2 pairs of atoms were exchanged at random between the two first planes, of 8 and 8 atoms. That was done three times, and the lowest after relaxation is given. The mixing is imposed, and needn't be stable. The faces, their orientation and the repeat were chosen.", "resistance": "Landauer transmission at zero bias between two semi-infinite perfect crystals, from plane-wave PAW DFT in our DFT code, in r²SCAN, PBEsol, LAK (the meta-GGA of Lebeda, Aschebrock and Kümmel) and PBEsol+SOC (with spin–orbit coupling), all on one structure. The junction's potential comes from a slab of 160 atoms, with about 15 Å or more of each crystal, k-points that span 38 Å or more, a Gaussian smearing of 0.1 eV and no search for lower electronic states. Each crystal's potential comes from a bulk run of its own. The plane waves fade out smoothly around 570 eV in r²SCAN, 360 eV in PBEsol, 570 eV in LAK and 360 eV in PBEsol+SOC. The conductance per area, G, is averaged over the electrons' energies at 300 K, with the atoms at rest, and is summed over 100 inequivalent k-points in r²SCAN, on a fixed mesh of 14×14. With G₁ and G₂ the perfect crystals' ballistic conductances, the specific resistance is 1/G − (1/G₁ + 1/G₂)/2, a formula that takes the arriving electrons' directions to be randomised. 1 fΩ m² is 10⁻¹⁵ Ω m².", "adhesion": "The work of adhesion parts two materials. A bare lead is left with a perfect, pure face, for which any atoms come from or go to its bulk. So it includes the energy of unmixing. Each half keeps the stack's plane lattice, and was shaken and relaxed by r²SCAN, with no search for reconstructions. The energies are single points with 32 k-points and 0.15 eV of smearing, extrapolated to none, each with a search for lower electronic states, which tries other magnetic orders in r²SCAN only. PBEsol and RPBE use r²SCAN's structures, scaled evenly to their own mean volume of the two leads."}, "checks_and_errors": {"resistance": "This method missed its lab check. On sharp joins of 27 pairs of elemental metals, the main method differed from the resistances measured in cold, mostly sputtered multilayers by a factor of 1.8 on average, with 16 too high, and several off by over threefold. A magnet counted by a quarter of the sum of its two spins' resistances. Without the 4 pairs that mix most in those samples the mean factor was 1.6. Where two pairs' measurements differ by over 75%, it ordered them rightly 83% of the time. Through a layer of h-BN it was many orders of magnitude under the one measurement, whose transferred sheet may not have been in clean contact. We found no usable measurement for a conducting liner, a residue or a compound's join. As a second code, SIESTA with TBtrans repeated 88 of our smaller junctions in PBEsol, on the same structures and by the same formula. Of those, 53 had a liner or residue, and 81 were drawn at random. It gave no result on 2 more. It hadn't finished 2 more. Our DFT code's whole resistance differed from SIESTA's by a median 1.9%, and by at most 17%.", "adhesion": "Works of adhesion missed our lab check, on 12 similar pairs, nearly all with Cu. Clean cells at 0 K differed from the measurements, most of which were made hot, by 99% of their size on average (10 too high).", "our_tests_of_these_stacks": "In 12 stacks, longer leads with refined k-points moved the resistance by under 4%, but by 9% through graphene. In eight, denser k-points moved the work by under 1%. The other samples show how much the arrangement matters.", "limits": "Each arrangement is one small periodic patch. A small repeat has no widely spaced misfit dislocations, and fixes the crystals' orientation and strain."}, "layers_in_r²SCAN": {"lower Ru": {"crystal": "hcp", "surface_cells": 8, "principal_strains_in_the_plane_percent": [0.3, 0.3], "strain_along_the_normal_percent": -0.1}, "upper Ir": {"crystal": "fcc", "surface_cells": 8, "principal_strains_in_the_plane_percent": [-0.3, -0.3], "strain_along_the_normal_percent": 0.1, "least_angle_between_its_closest_rows_and_those_of_the_crystal_below_deg": 0}, "atoms_added_to_the_lower_and_the_upper_lead's_perfect_face": [0, 0]}, "resistance": {"by_method": {"r²SCAN": {"specific_resistance_fOhm_m2": 0.31, "conductance_per_fOhm_m2": 1.15, "perfect_crystal's_ballistic_conductance_per_fOhm_m2": {"lower Ru": 1.69, "upper Ir": 1.9}, "percent_of_channels_reflected": {"lower Ru": 31.8, "upper Ir": 39.5}, "percent_that_must_reflect_for_want_of_a_channel_at_the_same_wavevector_of_this_cell": {"lower Ru": 4.0, "upper Ir": 15.0}, "change_in_the_resistance_on_every_other_k_point_percent": -3.3}, "PBEsol": {"specific_resistance_fOhm_m2": 0.304, "conductance_per_fOhm_m2": 1.158, "perfect_crystal's_ballistic_conductance_per_fOhm_m2": {"lower Ru": 1.68, "upper Ir": 1.92}, "percent_of_channels_reflected": {"lower Ru": 30.9, "upper Ir": 39.6}, "percent_that_must_reflect_for_want_of_a_channel_at_the_same_wavevector_of_this_cell": {"lower Ru": 4.0, "upper Ir": 16.0}, "change_in_the_resistance_on_every_other_k_point_percent": -3.4}, "LAK": {"specific_resistance_fOhm_m2": 0.32, "conductance_per_fOhm_m2": 1.132, "perfect_crystal's_ballistic_conductance_per_fOhm_m2": {"lower Ru": 1.69, "upper Ir": 1.87}, "percent_of_channels_reflected": {"lower Ru": 33.1, "upper Ir": 39.3}, "percent_that_must_reflect_for_want_of_a_channel_at_the_same_wavevector_of_this_cell": {"lower Ru": 5.0, "upper Ir": 14.0}, "change_in_the_resistance_on_every_other_k_point_percent": -3.7}, "PBEsol+SOC": {"specific_resistance_fOhm_m2": 0.318, "conductance_per_fOhm_m2": 1.119, "perfect_crystal's_ballistic_conductance_per_fOhm_m2": {"lower Ru": 1.66, "upper Ir": 1.83}, "percent_of_channels_reflected": {"lower Ru": 32.4, "upper Ir": 38.7}, "percent_that_must_reflect_for_want_of_a_channel_at_the_same_wavevector_of_this_cell": {"lower Ru": 5.0, "upper Ir": 14.0}, "change_in_the_resistance_on_every_other_k_point_percent": -4.0}}, "range_across_methods_as_percent_of_their_mean": 4.9, "what_it_adds_to_a_via_of_10_by_10_nm_in_r²SCAN_ohm": 3.1, "specific_resistance_if_the_join_scattered_every_electron_at_random_from_r²SCAN's_leads_fOhm_m2": 0.56}, "adhesion": {"lower Ru | upper Ir": {"work_of_adhesion_J_m2": {"r²SCAN": 5.61, "PBEsol": 5.98, "RPBE": 4.73}, "work_functions_of_the_parted_faces_in_r²SCAN_eV": {"lower half": 4.95, "upper half": 5.57}}}, "other_samples": [{"r²SCAN_energy_over_the_given_form_J_m2": 0.008, "r²SCAN_specific_resistance_fOhm_m2": 0.31}, {"r²SCAN_energy_over_the_given_form_J_m2": 0.018, "r²SCAN_specific_resistance_fOhm_m2": 0.309}], "with_copper_for_comparison": {"Cu(111) | Ru(0001)": {"specific_resistance_fOhm_m2": {"r²SCAN": 1.05, "PBEsol": 1.06, "LAK": 1.04}, "work_of_adhesion_J_m2": {"r²SCAN": 3.33, "PBEsol": 3.56, "RPBE": 2.57}}, "Cu(111) | Ir(111)": {"specific_resistance_fOhm_m2": {"r²SCAN": 0.486, "PBEsol": 0.488, "LAK": 0.503, "PBEsol+SOC": 0.496}, "work_of_adhesion_J_m2": {"r²SCAN": 3.39, "PBEsol": 3.57, "RPBE": 2.62}}}, "bonds_and_charges_in_r²SCAN": {"lower Ru | upper Ir": {"pairs_of_the_two_materials": {"Ru-Ir": {"shortest_A": 2.64, "within_3.43_A": {"per_nm2": 98.2, "mean_A": 2.69}}}, "atoms_at_the_interface": {"lower Ru": {"Ru": {"atoms": 8, "mean_bader_charge_e": 0.18}}, "upper Ir": {"Ir": {"atoms": 8, "mean_bader_charge_e": -0.18}}}}, "the leads' deeper relaxed planes": {"lower Ru": {"Ru": {"atoms": 16, "mean_bader_charge_e": 0.02}}, "upper Ir": {"Ir": {"atoms": 16, "mean_bader_charge_e": -0.02}}}, "net_bader_charge_e_per_nm2": {"lower Ru": 3.4, "upper Ir": -3.4}}, "structure": {"about": "The relaxed slab. Its first 16 atoms and its next 16 are perfect crystal, which the lower and the upper lead continue.", "cell_A": [[7.1742, 0.0, 0.0], [-1.0249, 7.1006, 0.0], [0.0, 0.0, 33.0]], "atoms_A": [["Ru", 0.0, 0.0, 8.628], ["Ru", 0.512, 2.663, 8.628], ["Ru", 1.025, 5.325, 8.628], ["Ru", 2.562, 0.888, 8.628], ["Ru", 3.075, 3.55, 8.628], ["Ru", 3.587, 6.213, 8.628], ["Ru", 5.124, 1.775, 8.628], ["Ru", 5.637, 4.438, 8.628], ["Ru", -0.512, 5.621, 6.5], ["Ru", 1.025, 1.183, 6.5], ["Ru", 1.537, 3.846, 6.5], ["Ru", 2.05, 6.509, 6.5], ["Ru", 3.587, 2.071, 6.5], ["Ru", 4.1, 4.734, 6.5], ["Ru", 5.637, 0.296, 6.5], ["Ru", 6.149, 2.959, 6.5], ["Ir", 0.0, -0.001, 23.854], ["Ir", 2.563, 0.886, 23.854], ["Ir", 5.125, 1.774, 23.854], ["Ir", 0.513, 2.661, 23.854], ["Ir", 3.075, 3.549, 23.854], ["Ir", 5.637, 4.437, 23.854], ["Ir", 1.025, 5.324, 23.854], ["Ir", 3.587, 6.212, 23.854], ["Ir", 5.125, 5.916, 26.077], ["Ir", 0.513, 6.803, 26.077], ["Ir", 4.1, 0.59, 26.077], ["Ir", 6.662, 1.478, 26.077], ["Ir", 2.05, 2.366, 26.077], ["Ir", 4.612, 3.253, 26.077], ["Ir", 0.0, 4.141, 26.077], ["Ir", 2.563, 5.028, 26.077], ["Ru", -0.517, 5.625, 15.014], ["Ru", 1.013, 1.175, 15.009], ["Ru", 5.126, 1.773, 17.188], ["Ru", 2.043, 6.507, 15.014], ["Ru", 1.016, 5.333, 17.188], ["Ru", 4.102, 4.742, 15.008], ["Ru", 5.637, 0.297, 15.014], ["Ru", 6.143, 2.956, 15.014], ["Ru", -0.003, 0.0, 12.893], ["Ru", 0.503, 2.66, 12.882], ["Ru", 1.02, 5.33, 12.884], ["Ru", 2.557, 0.881, 12.882], ["Ru", 3.076, 3.556, 12.874], ["Ru", 3.585, 6.214, 12.89], ["Ru", 5.126, 1.774, 12.884], ["Ru", 5.634, 4.44, 12.89], ["Ru", -0.514, 5.623, 10.752], ["Ru", 1.022, 1.182, 10.751], ["Ru", 1.536, 3.849, 10.751], ["Ru", 2.047, 6.511, 10.751], ["Ru", 3.588, 2.071, 10.751], ["Ru", 4.1, 4.736, 10.748], ["Ru", 5.637, 0.296, 10.752], ["Ru", 6.15, 2.958, 10.751], ["Ir", 3.076, 3.559, 17.202], ["Ir", 5.638, 4.437, 17.182], ["Ir", 3.59, 2.065, 15.018], ["Ir", 3.58, 6.22, 17.182], ["Ir", -0.006, 0.0, 17.181], ["Ir", 2.56, 0.874, 17.194], ["Ir", 1.526, 3.852, 15.018], ["Ir", 0.493, 2.664, 17.193], ["Ir", 2.047, 2.365, 19.431], ["Ir", 4.609, 3.251, 19.418], ["Ir", 0.001, 4.146, 19.422], ["Ir", 2.557, 5.027, 19.417], ["Ir", 5.123, 5.917, 19.431], ["Ir", 0.515, 6.8, 19.414], ["Ir", 4.102, 0.594, 19.421], ["Ir", 6.656, 1.483, 19.414], ["Ir", 1.025, 1.184, 21.659], ["Ir", 3.587, 2.069, 21.652], ["Ir", 6.147, 2.955, 21.654], ["Ir", 1.536, 3.846, 21.652], ["Ir", 4.1, 4.734, 21.659], ["Ir", -0.513, 5.62, 21.652], ["Ir", 2.047, 6.506, 21.654], ["Ir", 5.636, 0.295, 21.652]]}, "run_times": ["r²SCAN relaxation of a bulk crystal, in our DFT code, 2 runs (1 to 2 atoms): 6 to 9 s each on 8 vCPUs (AMD EPYC).", "r²SCAN relaxation of the bulk crystals on their common plane lattice, in our DFT code (2 atoms): 14 s on 16 vCPUs (AMD EPYC).", "search for the stack's forms with the learned potentials PET-MAD-XS and PET-MAD, 2 runs (80 atoms): 180 to 262 s each on 16 vCPUs (AMD EPYC, Intel Xeon).", "r²SCAN relaxation of the stack, in our DFT code, 8 runs (80 atoms): 194 to 1,515 s each on 16 vCPUs (AMD EPYC, Intel Xeon).", "r²SCAN single point, in our DFT code, 5 runs (40 to 80 atoms): 1,657 to 5,222 s each on 16 vCPUs (Intel Xeon, Intel Xeon 6975P-C).", "r²SCAN relaxation of one of the parted halves, in our DFT code, 2 runs (40 atoms): 86 to 168 s each on 16 vCPUs (Intel Xeon 6975P-C, Intel Xeon Platinum 8488C).", "PBEsol relaxation of a bulk crystal, in our DFT code, 2 runs (1 to 2 atoms): 5 to 10 s each on 8 vCPUs (AMD EPYC).", "PBEsol single point, in our DFT code, 3 runs (40 to 80 atoms): 377 to 669 s each on 16 vCPUs (AMD EPYC, AMD EPYC 9755, Intel Xeon 6975P-C).", "RPBE relaxation of a bulk crystal, in our DFT code, 2 runs (1 to 2 atoms): 5 to 11 s each on 8 vCPUs (AMD EPYC).", "RPBE single point, in our DFT code, 3 runs (40 to 80 atoms): 282 to 1,413 s each on 16 vCPUs (Intel Xeon, Intel Xeon 6975P-C).", "r²SCAN transmission in our DFT code, 3 runs (160 atoms): 1,502 to 2,250 s each on 32 vCPUs (AMD EPYC 9755, Intel Xeon).", "PBEsol transmission in our DFT code (160 atoms): 871 s on 32 vCPUs (AMD EPYC).", "LAK transmission in our DFT code (160 atoms): 1,858 s on 32 vCPUs (Intel Xeon).", "PBEsol+SOC transmission in our DFT code (160 atoms): 373 s on one H100."]}